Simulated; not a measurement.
{"formula": "SrPd6Ge4", "space_group": "P-6m2", "property": "optical response and colour of a metal", "method": {"name": "r²SCAN", "program": "dft", "known_error": "In our tests on 21 metals, its reflectance near 633 nm missed the measured one by 4 percentage points in the median, but by 19 to 28 in copper, TiN and AuAl₂, and in an earlier test by 38 in VN."}, "notes": ["The spectrum is that of independent particles, without local fields or spin–orbit coupling. The free electrons' damping isn't calculated, but taken as 0.1 eV. The transitions between bands are smeared by 0.1 eV, and their lifetimes, which would smooth peaks and dips, are left out.", "A reflectance is a flat surface's at normal incidence, and the colour is that of its mirror reflection in daylight. They and ε are means over polarisations. The film is free-standing and has that mean ε, and the sunlight is AM1.5G. The sphere is far smaller than the wavelength, and a value for a range is a mean over photon energy.", "The lowest plasmon is taken as the first energy at which ε₁ rises through zero with an ε₂ under 2, or under 5 if that zero is sharp. The strongest peak of energy loss can lie far higher. Over 8 eV ε₁ often grazes zero, so the plasmon can be many eV wide, and another zero could have counted. Its energy hasn't been tested against measurement."], "values": {"unscreened_plasma_energy_of_free_electrons_eV": 3.63, "least_unscreened_plasma_energy_over_polarisations_eV": 3.31, "polarisation_of_plasmon_and_onset": "along c", "lowest_plasmon_eV": 14.86, "interband_onset_eV": null, "reflectance_percent": {"450 nm": 50, "550 nm": 51, "633 nm": 48, "650 nm": 49}, "permittivity_at_633_nm": {"ε1": -0.02, "ε2": 15}, "interband_ε2": {"0.5 eV": 64, "0.75 eV": 63, "1 eV": 37, "1.25 eV": 34, "1.5 eV": 19, "2 eV": 15, "3 eV": 12, "5 eV": 6.8}, "plasmonic_quality_−ε1/ε2_at_633_nm": 0.0, "colour_CIELAB": {"L*": 76, "a*": -2, "b*": 1, "C*": 2}, "sunlight_absorbed_by_an_opaque_piece_percent": 41, "daylight_through_a_10_nm_film_percent": 28, "width_of_hyperbolic_range_eV": 0.0, "absorption_of_a_small_sphere_in_water_um2_per_um3": {"400 to 700 nm": 19, "700 to 1350 nm": 5.9}, "mean_interband_ε2_from_800_to_2500_nm": 42}, "structure": {"cell": {"a": 7.292, "c": 4.012}, "sites": [["Sr", "1a", 0, 0, 0], ["Pd", "3j", 0.5353, 0.4647, 0], ["Pd", "3k", 0.2023, 0.7977, 0.5], ["Ge", "1c", "1/3", "2/3", 0], ["Ge", "3k", 0.8046, 0.1954, 0.5]], "relaxed_in": "r²SCAN", "starting_structure": "a calculated one from the Alexandria database"}, "ground_state": {"method": "r²SCAN", "program": "dft", "energy_above_hull_meV_per_atom": 0, "magnetic_order": "none"}, "notes_on_the_results": {"notes": ["The free electrons' plasma energy is 3.63 eV (3.3 across c and 4.2 along c). The plasmon is given for light polarised along c, where the crystal conducts best. That polarisation's ε₁ first rises through zero at 1.93 eV, but with an ε₂ of 10 that is too damped to count as a plasmon. The lowest zero that is sharp, or has little loss, is the plasmon at 14.86 eV.", "For light polarised along c, the ε₂ of the transitions between bands is already over 1 at 0.3 eV, the lowest energy that is looked at, so no onset is given. A clear window, in which it stays under 1 just above the plasmon, is looked for only where the plasmon lies under 5 eV.", "At 633 nm, by axis, ε is −0.44 + 17i across c and 0.82 + 10i along c. Depending on the polarisation, it reflects 51% across c and 41% along c, a contrast of 10 points.", "The absorption of a small sphere of it in water has no strong, clear peak between 0.5 and 5 eV, but rises to 61 μm² per μm³ by 5 eV. The sphere's plasmon needs ε₁ near −3.5 and a small ε₂.", "From 1.93 eV to 3.02 eV, ε₁ is negative for one polarisation and positive for another, and that is the widest of several such stretches. But to count as hyperbolic it has to be larger in size than ε₂ in both, and no such range is 0.05 eV wide. Within that stretch it comes nearest at 2.72 eV, where ε is −3.7 + 13i across c and 2.2 + 12i along c."]}, "run_times": {"this_property": ["r²SCAN single point with independent-particle optics (11 atoms, 396 k-points, 180 bands, k·p interpolation between the k-points): 2.4 min on 4 vCPUs (AMD EPYC)."]}}